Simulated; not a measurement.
{"formula": "ThB2C", "space_group": "R-3m", "property": "Seebeck coefficient against doping and temperature", "of": {"carriers": "electrons"}, "method": {"name": "Boltzmann equation at a constant relaxation time, on r²SCAN's bands with spin–orbit coupling", "program": "The DFT code and BoltzTraP2 26.3.1", "known_error": "In our tests on six undoped semimetals at 300 K, it had the wrong sign in four, and missed the measured coefficients by 9 to 177 μV/K. In later tests with the DFT code on ScAs and WSi₂, whose bands overlap by over 1 eV, it had the right signs, and missed their small coefficients by up to 7 μV/K. Our only test on a doped crystal whose bands overlap by over 0.1 eV in r²SCAN was Cu₃SbSe₄, which is really a semiconductor, and there it missed measured coefficients by up to 340 μV/K."}, "notes": ["Each mass is that of one parabolic band with as many electrons and the same conductivity or Seebeck coefficient. Those are of the electrons alone, and count the undoped crystal's own among them.", "The values without an axis are for grains of all orientations side by side.", "While one sign of carrier conducts, the coefficient depends on how the relaxation time changes with energy, and not on its length. The second set of values has scattering in proportion to the density of states, which in doped crystals missed measurements by more, nearly always falling short, and sometimes had the wrong sign. Among undoped semimetals it had the measured sign in CoSi, NbP, NbAs, TaAs and ScAs, but on r²SCAN's bands not in Fe₂VAl.", "Doping only moves the Fermi level in the static crystal's bands, which is crude at 10²¹ per cm³. Phonon drag and polarons are left out, and whether the crystal can be so doped or so heated isn't calculated."], "caution": "Some of these results are doubtful; see the notes after them.", "structure": {"cell": {"a": 6.7, "c": 11.484}, "sites": [["Th", "3a", 0, 0, 0], ["Th", "6c", 0, 0, 0.3157], ["B", "18g", 0.2767, 0, 0.5], ["C", "9d", 0.5, 0, 0.5]], "relaxed_in": "r²SCAN", "starting_structure": "a calculated one from the Materials Project"}, "values": {"seebeck_coefficient_microvolt_per_K": null}, "ground_state": {"method": "r²SCAN", "program": "dft", "energy_above_hull_meV_per_atom": 0, "magnetic_order": "none"}, "notes_on_the_results": {"notes": ["The interpolation misses further points by about 16 meV, which is more than our check allows. So the figures are only a guide, and aren't counted as this crystal's values.", "The undoped crystal's own electrons and holes change the coefficient by 10 μV/K or more up to 10²¹ per cm³ at 300 K, up to 10²¹ at 600 K and up to 10²¹ at 900 K, and the second set's often at heavier doping and lower temperature too. Those values hang on the overlap, and on giving electrons and holes the same relaxation time. r²SCAN can close a real gap.", "The bands have an overlap of 0.67 eV, against an overlap of 0.77 eV without spin–orbit coupling. A narrow gap or an overlap can change much with the method, and these results with it. r²SCAN puts empty f bands too low and filled ones too high, so these results would be unreliable if the narrow f bands of Th lay near a band edge, which this calculation doesn't tell.", "Within 0.3 eV of their bottom, the conduction bands have minima at a point near k = (0.01, 0.31, 0.58) (6 valleys), at a point near k = (0.03, 0.36, 0.42) (6 valleys, 0.02 eV higher) and at a point near k = (0.36, 0.01, 0.43) (6 valleys, 0.08 eV higher). Here k is in the reciprocal axes of the conventional cell. Valleys with a barrier of under 15 meV between them count as one.", "BoltzTraP2 interpolated the bands from 822 k-points that symmetry leaves distinct, and misses further points in and around the overlap by about 16 meV.", "If the real crystal has a gap, even HSE06 may leave it too narrow or closed, since the structure was relaxed without one, which can move the bonds that set it.", "The undoped values hang on the overlap, and the coefficient above all on the assumption that electrons and holes have the same relaxation time.", "The highest power factor is sought among the dopings of 10¹⁷ to 10²¹ per cm³ that give the coefficient the carriers' own sign, and leave the Fermi level within 0.5 eV of the overlap. At 300, 600 and 900 K it is still rising at one of those limits. At 300, 600 and 900 K its coefficient is under 100 μV/K in size, so the carriers' own conduction of heat would leave a poor thermoelectric."]}, "run_times": {"this_property": ["r²SCAN+SOC single point with band energies, 4 runs (12 atoms, 400 k-points): from 33 s (bands at 44 k-points) to 60 s (bands at 263 k-points) on 16 vCPUs (Intel Xeon), summing to 3.1 min.", "BoltzTraP2, band interpolation and Boltzmann transport (12 atoms, 10 bands, 822 irreducible k-points): 33 s on 4 vCPUs (AMD EPYC).", "BoltzTraP2, band interpolation and search for valleys (12 atoms, 10 bands, 822 irreducible k-points): 27 s on 4 vCPUs (AMD EPYC).", "Together these used 53 vCPU-minutes."]}}